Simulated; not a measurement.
{"formula": "C8H8Ag2N6O11Zn", "space_group": "P-1", "property": "electric field gradients and quadrupole couplings", "method": {"name": "r²SCAN+rVV10", "program": "dft", "known_error": "In our tests on 74 crystals, 83 quadrupole couplings of various elements lay typically 10% from the measured ones, and within 25% four times in five, though small ones can be far off."}, "notes": ["The gradients are for atoms at rest. Vzz is the tensor's principal value of largest size. A coupling is the size of eQVzz/h, for the isotope's tabulated quadrupole moment Q (Stone, IAEA, INDC(NDS)-0833, 2021). A site's number counts its element's sites in the structure's order.", "Our tests had no ²H, and no ¹⁴N in a molecule. Where water or a CH₃, NH₃ or NH₄ group turns, a measured coupling is an average, and can be far smaller.", "The remaining notes are on the crystal's structure and ground state.", "r²SCAN+rVV10 puts Cu's and Ag's filled d levels too high, so such a compound's gap is typically 0.6 to 1.1 eV too narrow, and can close."], "caution": "Some of these results are doubtful; see the notes after them.", "structure": {"cell": {"a": 6.107, "b": 8.546, "c": 14.314, "alpha": 75.07, "beta": 89.92, "gamma": 89.53}, "sites": [["Ag", "2i", 0.1252, 0.07, 0.3923], ["Ag", "2i", 0.2087, 0.4872, 0.7592], ["Zn", "2i", 0.0411, 0.9422, 0.145], ["C", "2i", 0.1711, 0.2802, 0.0652], ["C", "2i", 0.1922, 0.2582, 0.1695], ["C", "2i", 0.2114, 0.4064, 0.984], ["C", "2i", 0.2888, 0.5731, 0.9766], ["C", "2i", 0.3728, 0.4794, 0.3901], ["C", "2i", 0.3835, 0.1566, 0.5868], ["C", "2i", 0.4625, 0.7859, 0.4949], ["C", "2i", 0.4702, 0.6549, 0.5767], ["O", "2i", 0.0436, 0.7653, 0.2686], ["O", "2i", 0.1516, 0.1226, 0.2234], ["O", "2i", 0.1902, 0.4755, 0.4382], ["O", "2i", 0.2009, 0.2326, 0.5808], ["O", "2i", 0.2485, 0.3789, 0.2027], ["O", "2i", 0.2803, 0.9855, 0.8273], ["O", "2i", 0.3136, 0.6666, 0.8951], ["O", "2i", 0.3246, 0.606, 0.0572], ["O", "2i", 0.3578, 0.8809, 0.1138], ["O", "2i", 0.4144, 0.5934, 0.32], ["O", "2i", 0.4402, 0.0391, 0.6536], ["N", "2i", 0.0924, 0.1566, 0.034], ["N", "2i", 0.0877, 0.2013, 0.9391], ["N", "2i", 0.1595, 0.3519, 0.9069], ["N", "2i", 0.1662, 0.7857, 0.5783], ["N", "2i", 0.2714, 0.8624, 0.4984], ["N", "2i", 0.283, 0.66, 0.6262], ["H", "2i", 0.0418, 0.229, 0.6733], ["H", "2i", 0.1858, 0.7112, 0.2893], ["H", "2i", 0.1839, 0.3747, 0.497], ["H", "2i", 0.3007, 0.868, 0.8571], ["H", "2i", 0.3255, 0.0035, 0.7578], ["H", "2i", 0.378, 0.7851, 0.0892], ["H", "2i", 0.4975, 0.9187, 0.1333], ["H", "2i", 0.2833, 0.4791, 0.1443]], "relaxed_in": "r²SCAN+rVV10", "starting_structure": "a measured one from the Crystallography Open Database"}, "values": {"sites": {"Ag1": {"Vzz_1e21_V_per_m2": 18.9, "asymmetry": 0.62}, "Ag2": {"Vzz_1e21_V_per_m2": -20.6, "asymmetry": 0.23}, "Zn": {"Vzz_1e21_V_per_m2": -2.44, "asymmetry": 0.37, "isotope": "67Zn", "quadrupole_coupling_size_MHz": 7.2, "highest_NQR_line_MHz": 2.11}, "C1": {"Vzz_1e21_V_per_m2": -1.2, "asymmetry": 0.28}, "C2": {"Vzz_1e21_V_per_m2": 3.41, "asymmetry": 0.49}, "C3": {"Vzz_1e21_V_per_m2": -1.62, "asymmetry": 0.65}, "C4": {"Vzz_1e21_V_per_m2": 3.28, "asymmetry": 0.26}, "C5": {"Vzz_1e21_V_per_m2": 3.33, "asymmetry": 0.61}, "C6": {"Vzz_1e21_V_per_m2": 3.37, "asymmetry": 0.26}, "C7": {"Vzz_1e21_V_per_m2": -1.5, "asymmetry": 0.8}, "C8": {"Vzz_1e21_V_per_m2": -1.2, "asymmetry": 0.16}, "O1": {"Vzz_1e21_V_per_m2": -12.0, "asymmetry": 0.68, "isotope": "17O", "quadrupole_coupling_size_MHz": 7.43, "highest_NQR_line_MHz": 2.07}, "O2": {"Vzz_1e21_V_per_m2": -10.8, "asymmetry": 0.7, "isotope": "17O", "quadrupole_coupling_size_MHz": 6.67, "highest_NQR_line_MHz": 1.85}, "O3": {"Vzz_1e21_V_per_m2": 11.9, "asymmetry": 0.07, "isotope": "17O", "quadrupole_coupling_size_MHz": 7.37, "highest_NQR_line_MHz": 2.21}, "O4": {"Vzz_1e21_V_per_m2": 10.3, "asymmetry": 0.89, "isotope": "17O", "quadrupole_coupling_size_MHz": 6.38, "highest_NQR_line_MHz": 1.72}, "O5": {"Vzz_1e21_V_per_m2": 11.4, "asymmetry": 0.13, "isotope": "17O", "quadrupole_coupling_size_MHz": 7.03, "highest_NQR_line_MHz": 2.1}, "O6": {"Vzz_1e21_V_per_m2": -10.3, "asymmetry": 0.85, "isotope": "17O", "quadrupole_coupling_size_MHz": 6.4, "highest_NQR_line_MHz": 1.73}, "O7": {"Vzz_1e21_V_per_m2": -12.7, "asymmetry": 0.49, "isotope": "17O", "quadrupole_coupling_size_MHz": 7.88, "highest_NQR_line_MHz": 2.27}, "O8": {"Vzz_1e21_V_per_m2": 10.6, "asymmetry": 0.96, "isotope": "17O", "quadrupole_coupling_size_MHz": 6.54, "highest_NQR_line_MHz": 1.74}, "O9": {"Vzz_1e21_V_per_m2": -14.7, "asymmetry": 0.61, "isotope": "17O", "quadrupole_coupling_size_MHz": 9.1, "highest_NQR_line_MHz": 2.57}, "O10": {"Vzz_1e21_V_per_m2": -12.5, "asymmetry": 0.38, "isotope": "17O", "quadrupole_coupling_size_MHz": 7.72, "highest_NQR_line_MHz": 2.25}, "O11": {"Vzz_1e21_V_per_m2": -12.2, "asymmetry": 0.51, "isotope": "17O", "quadrupole_coupling_size_MHz": 7.55, "highest_NQR_line_MHz": 2.16}, "N1": {"Vzz_1e21_V_per_m2": -7.13, "asymmetry": 0.53, "Vzz_axis": "at 67° to its shortest bond (to N)", "isotope": "14N", "quadrupole_coupling_size_MHz": 3.52, "highest_NQR_line_MHz": 3.11}, "N2": {"Vzz_1e21_V_per_m2": 7.03, "asymmetry": 0.86, "Vzz_axis": "at 35° to its shortest bond (to N)", "isotope": "14N", "quadrupole_coupling_size_MHz": 3.48, "highest_NQR_line_MHz": 3.35}, "N3": {"Vzz_1e21_V_per_m2": -6.7, "asymmetry": 0.67, "Vzz_axis": "at 68° to its shortest bond (to N)", "isotope": "14N", "quadrupole_coupling_size_MHz": 3.31, "highest_NQR_line_MHz": 3.04}, "N4": {"Vzz_1e21_V_per_m2": 6.69, "asymmetry": 0.93, "Vzz_axis": "at 35° to its shortest bond (to N)", "isotope": "14N", "quadrupole_coupling_size_MHz": 3.31, "highest_NQR_line_MHz": 3.25}, "N5": {"Vzz_1e21_V_per_m2": -6.66, "asymmetry": 0.61, "Vzz_axis": "at 68° to its shortest bond (to N)", "isotope": "14N", "quadrupole_coupling_size_MHz": 3.29, "highest_NQR_line_MHz": 2.97}, "N6": {"Vzz_1e21_V_per_m2": -6.42, "asymmetry": 0.62, "Vzz_axis": "at 67° to its shortest bond (to N)", "isotope": "14N", "quadrupole_coupling_size_MHz": 3.18, "highest_NQR_line_MHz": 2.87}, "H1": {"Vzz_1e21_V_per_m2": 2.88, "asymmetry": 0.14, "isotope": "2H", "quadrupole_coupling_size_MHz": 0.199, "highest_NQR_line_MHz": 0.156}, "H2": {"Vzz_1e21_V_per_m2": 3.05, "asymmetry": 0.13, "isotope": "2H", "quadrupole_coupling_size_MHz": 0.211, "highest_NQR_line_MHz": 0.165}, "H3": {"Vzz_1e21_V_per_m2": 1.62, "asymmetry": 0.27, "isotope": "2H", "quadrupole_coupling_size_MHz": 0.112, "highest_NQR_line_MHz": 0.091}, "H4": {"Vzz_1e21_V_per_m2": 2.99, "asymmetry": 0.1, "isotope": "2H", "quadrupole_coupling_size_MHz": 0.206, "highest_NQR_line_MHz": 0.16}, "H5": {"Vzz_1e21_V_per_m2": 2.56, "asymmetry": 0.13, "isotope": "2H", "quadrupole_coupling_size_MHz": 0.177, "highest_NQR_line_MHz": 0.138}, "H6": {"Vzz_1e21_V_per_m2": 3.48, "asymmetry": 0.14, "isotope": "2H", "quadrupole_coupling_size_MHz": 0.24, "highest_NQR_line_MHz": 0.189}, "H7": {"Vzz_1e21_V_per_m2": 3.35, "asymmetry": 0.14, "isotope": "2H", "quadrupole_coupling_size_MHz": 0.232, "highest_NQR_line_MHz": 0.182}, "H8": {"Vzz_1e21_V_per_m2": 1.36, "asymmetry": 0.32, "isotope": "2H", "quadrupole_coupling_size_MHz": 0.094, "highest_NQR_line_MHz": 0.078}}}, "ground_state": {"method": "r²SCAN+rVV10", "program": "dft", "energy_above_hull_meV_per_atom": 183, "magnetic_order": "none"}, "notes_on_the_results": {"notes": ["By Löwdin's projections, N1's p orbital along the axis of Vzz holds 1.53 electrons, and the two across it 1.15 each on average; N2's p orbital along the axis of Vzz holds 0.96 electrons, and the two across it 1.37 each on average; N3's p orbital along the axis of Vzz holds 1.50 electrons, and the two across it 1.15 each on average. These counts move charge from anions to cations, so they compare only between sites with like neighbours, and to about 0.03 electron. In our tests such counts followed large changes of a gradient, but not always those of about 10%.", "Where the asymmetry is near 1, Vzz's sign and axis say little."]}, "run_times": {"this_property": ["r²SCAN+rVV10 single point with electric field gradients (72 atoms, 64 k-points): 55 s on 16 vCPUs (AMD EPYC).", "r²SCAN+rVV10 single point (72 atoms, 64 k-points): 97 s on 16 vCPUs (AMD EPYC).", "Together these used 41 vCPU-minutes."]}}